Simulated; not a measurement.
{"formula": "HfFeCoSi2", "space_group": "I-4m2", "property": "electric field gradients and quadrupole couplings", "method": {"name": "r²SCAN", "program": "dft", "known_error": "In our tests on 74 crystals, 83 quadrupole couplings of various elements lay typically 10% from the measured ones, and within 25% four times in five, though small ones can be far off."}, "notes": ["The gradients are for atoms at rest. Vzz is the tensor's principal value of largest size. A coupling is the size of eQVzz/h, for the isotope's tabulated quadrupole moment Q (Stone, IAEA, INDC(NDS)-0833, 2021).", "Spin–orbit coupling is left out, which can move the gradients at and beside Hf. In our tests it moved some heavy elements' by next to nothing, and Bi's in Bi₂Se₃ by over half.", "The remaining notes are on the crystal's structure and ground state.", "r²SCAN puts the magnetic metals Cr, Fe and Co too low in energy beside many of their compounds, so one that has been made can seem unstable, most of all where that element is among its competing phases."], "caution": "Some of these results are doubtful; see the notes after them.", "structure": {"cell": {"a": 3.766, "c": 9.316}, "sites": [["Hf", "2a", 0, 0, 0], ["Fe", "2c", 0, 0.5, 0.25], ["Co", "2d", 0, 0.5, 0.75], ["Si", "4e", 0, 0, 0.374]], "relaxed_in": "r²SCAN", "starting_structure": "a calculated one from the Alexandria database"}, "values": {"sites": {"Hf": {"Vzz_1e21_V_per_m2": -10.9, "asymmetry": 0.0, "isotope": "177Hf", "quadrupole_coupling_size_MHz": 891, "highest_NQR_line_MHz": 191}, "Fe": {"Vzz_1e21_V_per_m2": 0.68, "asymmetry": 0.0}, "Co": {"Vzz_1e21_V_per_m2": 0.59, "asymmetry": 0.0, "Vzz_axis": "along c", "isotope": "59Co", "quadrupole_coupling_size_MHz": 5.98, "highest_NQR_line_MHz": 1.28}, "Si": {"Vzz_1e21_V_per_m2": 1.18, "asymmetry": 0.7}}}, "ground_state": {"method": "r²SCAN", "program": "dft", "energy_above_hull_meV_per_atom": 35, "magnetic_order": "none"}, "notes_on_the_results": {"notes": ["By Löwdin's projections, Co's d orbitals hold 8.04 electrons, and dxy + dx²−y² − (dxz + dyz)/2 − dz² is −0.07, with z along the axis of Vzz. These counts move charge from anions to cations, so they compare only between sites with like neighbours, and to about 0.03 electron. A positive imbalance makes Vzz more positive, but uneven p orbitals, which aren't counted, often outweigh it.", "At Hf, Fe and Si, a coarser mesh of k-points may change the gradient by up to a quarter, or by 0.04 × 10²¹ V/m² where it is small."]}, "run_times": {"this_property": ["r²SCAN single point with electric field gradients, 2 runs (5 atoms): 37 s (3,087 k-points) and 66 s (6,561 k-points) on 4 vCPUs (AMD EPYC).", "r²SCAN single point (5 atoms, 1,600 k-points): 32 s on 4 vCPUs (AMD EPYC).", "Together these used 9.0 vCPU-minutes."]}}